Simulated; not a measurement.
{"formula": "V2W", "space_group": "P-3m1", "property": "plasma frequency and Fermi velocity", "method": {"name": "r²SCAN", "program": "The DFT code and BoltzTraP2 26.3.1", "known_error": "In our tests on 28 metals, its plasma frequencies missed the measured ones by 13% in the median and were mostly too high, most of all in the magnets Fe and FeSn, at 1.7 and 2.6 times the measured."}, "notes": ["BoltzTraP2 interpolated the bands from 1429 irreducible k-points. The sums over the Fermi surface are at 300 K, without spin–orbit coupling. The plasma frequency is Drude's, unscreened. All electrons are taken to have one mean free path λ, which isn't calculated. Correlations that make electrons heavier are left out.", "These are the figures of the magnetic order that is given, and can change much with that order."], "caution": "The crystal's structure or ground state is in some doubt; see the notes after the results.", "structure": {"cell": {"a": 4.269, "c": 2.689}, "sites": [["V", "2d", "1/3", "2/3", 0.3256], ["W", "1a", 0, 0, 0]], "relaxed_in": "r²SCAN", "starting_structure": "a calculated one from the Alexandria database"}, "values": {"plasma_frequency_eV": 6.08, "rms_fermi_velocity_1e5_m_per_s": 4.23, "resistivity_times_mean_free_path_1e-16_ohm_m2": 6.28, "lowest_plasma_frequency_eV": 6.03, "highest_plasma_frequency_eV": 6.1, "resistivity_times_mean_free_path_along_best_axis_1e-16_ohm_m2": 6.19, "resistivity_times_mean_free_path_along_worst_axis_1e-16_ohm_m2": 6.47, "spin_polarisation_of_current_percent": 8}, "ground_state": {"method": "r²SCAN", "program": "dft", "energy_above_hull_meV_per_atom": 0, "magnetic_order": "ferromagnetic", "kind_of_order_is_decided_in_this_method": false}, "notes_on_the_results": {"notes": ["The plasma frequency is 6.10 eV in the ab plane and 6.03 along c, with a root mean square of 6.08.", "The resistivity times λ is 6.19 × 10⁻¹⁶ Ω m² in the ab plane and 6.47 along c, with a harmonic mean of 6.28.", "The mean plasma frequency is 4.48 eV for the majority spin and 4.11 eV for the minority spin, which add in squares. In these sums the two spins have 0.49 and 0.63 states per eV and atom, with root-mean-square velocities of 4.71 and 3.82 × 10⁵ m/s. With one relaxation time, the current's spin polarisation is 8%, in favour of the majority spin.", "The remaining notes are on the crystal's structure and ground state.", "Learned potentials relaxed some other structures of this formula and put them higher, and DFT didn't calculate them, so one may still be lower.", "The magnetic order is undecided, since the lowest states are too close to rank with confidence. DFT often gives a metal weak moments that the real one lacks, so this one's may not be real."]}, "run_times": {"this_property": ["r²SCAN single point with band energies, 5 runs (3 atoms, 6,075 k-points, spin-polarised): from 11 s (bands at 202 k-points) to 15 s (bands at 1,429 k-points) on 16 vCPUs (AMD EPYC), summing to 67 s.", "BoltzTraP2, band interpolation and Boltzmann transport, 3 runs (3 atoms, 8 bands): from 23 s (468 irreducible k-points) to 43 s (1,429 irreducible k-points) on 4 vCPUs (AMD EPYC), summing to 96 s.", "Together these used 24 vCPU-minutes."]}}